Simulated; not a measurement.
{"formula": "Rb2Se2O7", "space_group": "C2/c", "property": "refractive index and optical absorption", "method": {"name": "r²SCAN by independent particles, moved to HSE06's gap, without excitons, local fields, phonons or spin–orbit coupling", "program": "dft", "known_error": "In our tests on 54 crystals with direct gaps over 1.2 eV, it missed the refractive index measured below the gap by 3% on average, while Abbe numbers were about a quarter too high, and absorption near the edge was often only half the measured."}, "notes": ["The remaining notes are on the crystal's structure and ground state.", "The gap in r²SCAN is typically 20 to 30% too narrow, by our tests."], "caution": "The crystal's structure or ground state is in some doubt; see the notes after the results.", "structure": {"cell": {"a": 13.161, "b": 7.807, "c": 7.807, "beta": 94.01}, "sites": [["Rb", "8f", 0.1453, 0.1457, 0.3601], ["Se", "8f", 0.1046, 0.3232, 0.8645], ["O", "4e", 0, 0.5656, 0.25], ["O", "8f", 0.0561, 0.2066, 0.0101], ["O", "8f", 0.1574, 0.2062, 0.7239], ["O", "8f", 0.1729, 0.4837, 0.9343]], "relaxed_in": "r²SCAN", "starting_structure": "a calculated one from the Materials Project"}, "values": {"refractive_index_at_long_wavelengths": 1.63, "electronic_permittivity": 2.66, "refractive_index_at_589_nm": 1.65, "refractive_index_at_589_nm_by_polarisation": {"at 18° from c": 1.64, "at 22° from a": 1.65, "along b": 1.66}, "birefringence_at_long_wavelengths": 0.013, "birefringence_at_589_nm": 0.013, "abbe_number": 49, "onset_of_direct_absorption_at_1_per_μm_eV": 5.96, "onset_above_band_gap_eV": 0.59, "onset_of_direct_absorption_at_10_per_μm_eV": 6.46, "direct_absorption_at_589_nm_per_μm": 0, "efficiency_of_an_ideal_solar_cell_0.5_μm_thick_by_direct_absorption_percent": 0.0}, "ground_state": {"method": "r²SCAN", "program": "dft", "energy_above_hull_meV_per_atom": 0, "magnetic_order": "none"}, "notes_on_the_results": {"notes": ["Every transition is moved up by 1.30 eV, which makes the least direct gap 5.42 eV, as in HSE06. The band gap in HSE06 is 5.37 eV, and without phonons nothing is absorbed between the two.", "The transition across r²SCAN's least direct gap, at Γ, is forbidden or nearly so: its Kane energy 2|p|²/m is under 0.01 eV. The first transition at that point whose mean Kane energy is 1 eV or more lies 0.92 eV higher.", "Direct absorption that is under 1 per μm, but can still matter in a thick piece, begins at the least direct gap of 5.42 eV.", "Some polarisation reaches 1 per μm at 5.87 eV, and at 6.03 eV all of them do, a spread of 0.16 eV. The first polarisation lies at 30° from c and the last along b, 90° apart.", "Up to 12 eV, the mean ε₂, smoothed, has 5 peaks, of which the lowest in energy and the most prominent are 3.1 at 7.2 eV, 2.3 at 9.1 eV, 2.8 at 9.8 eV and 3.3 at 11.6 eV.", "The onsets share the error of HSE06's gap. In our tests on crystals other than halides to which it gave 4 to 6 eV, HSE06 missed 14 measured band gaps by 0.4 eV on average, nearly always too narrow, and 28 edges of absorption by as much, either way.", "The remaining notes are on the crystal's structure and ground state.", "Learned potentials relaxed some other structures of this formula and put them higher, and DFT didn't calculate them, so one may still be lower."]}, "run_times": {"this_property": ["HSE06 single point with band energies (22 atoms, 18 k-points, bands at 5 k-points): 31 s on 16 vCPUs (AMD EPYC).", "r²SCAN single point with independent-particle optics, 2 runs (22 atoms, 48 k-points): 36 s (1 k-point for the optics, 43 empty bands) and 14 min (79 empty bands) on 4 vCPUs (AMD EPYC).", "Together these used 68 vCPU-minutes."]}}